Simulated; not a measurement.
{"step": "Si• + H₂ → Si–H + H", "site": "a dangling bond on Si, backed by two Si and one Ge", "place": "0.5 Å into the Si₀.₅Ge₀.₅ from interface 1, the upper (001) face of Si₀.₅Ge₀.₅ under SiO₂", "stack": "HfO₂/SiO₂ on Si₀.₅Ge₀.₅(001)", "series": ["the step X• + H₂ → X–H + H (X is the site's own atom), at the dangling bonds in a stack of HfO₂/SiO₂ on Si₀.₅Ge₀.₅(001)", "X• + H₂ → X–H + H (X is the site's own atom), at the dangling bond that H104 leaves in a stack of HfO₂/SiO₂ on Si(001), and in stacks of the same bonding, by the channel's share of Ge"], "model": "The clean cell has 289 atoms and is 10.9 × 10.9 Å in the plane. It repeats 16 Å of Si₀.₅Ge₀.₅, 6 Å of amorphous SiO₂, 10 Å of amorphous HfO₂ and 6 Å of amorphous SiO₂, with no vacuum. The cell is a periodic stack of 16 Å of Si₀.₅Ge₀.₅(001), at Si's r²SCAN lattice in the plane, and 10 Å of amorphous HfO₂, of about 9.5 g/cm³, with 6 Å of amorphous SiO₂ between them on each side. The alloy is ordered, and its outermost plane on each face is all Si. The channel's two faces have 24 Si–O and 4 Si–H bonds, and 2 Si–Si between their own atoms. The film has just enough oxygen to close every shell. The learned potentials NEP89 and PET-MAD melted the film and cooled it over about 160 ps, with restraints that kept the faces' chosen bonds, the layers and a small dipole, and kept it from crystallising. It was chosen from several such quenches for a clean gap and a weak field in the channel, in r²SCAN, as HfO₂/SiO₂ on Si(001), whose elements were then changed. r²SCAN made and undid 12 defects in it, to let it settle, and relaxed its atoms and its period. A real interface has many local structures, and this is only one model.", "method": "Plane-wave PAW DFT in our DFT code, with waves that fade out about a cutoff of 510 eV and end at 561, the one k-point (¼, ¼, ¼) and 0.01 eV of Gaussian smearing. A model of springs sketched routes for this step, with its possible partners and the sides from which they meet. PET-MAD and another learned potential followed those, and proposed 5 routes. The meta-GGA r²SCAN took a single point at each one's top, and relaxed the ends of each, with all atoms free in a fixed lattice. It ran a climbing-image nudged elastic band of five inner images on 2 of them, and the one with about the lowest top is given, with a preference for the named bonds and for low ends. The screened hybrid HSE06 then relaxed that route's ends and band again. The values in the double range-separated hybrid HISS and the long-range corrected hybrid LC-ωPBE are single points on HSE06's structures. The values in r²SCAN+rVV10 and the GGA RPBE are single points on r²SCAN's structures. The periodic images of each stage's fitted dipole are removed by this study's own model of layered dielectrics. Every functional's start, top and end were solved with a search for lower electronic states. This is one step at one site of one model, and another mechanism can be lower. The energies have no vibrations, tunnelling or temperature.", "known_errors": "Against 10 measured activation energies of H₂'s reaction with dangling bonds and of the H's loss, with zero-point terms, HSE06 was 0.35 eV off on average (16% of their size). That missed our marks, but beat predicting no change between like cases. The others' mean misses were: HISS 0.36 eV (17%), r²SCAN 0.39 eV (18%). At the Si and Ge of a channel, its barriers counted from H₂ in the gas were on average 0.33 eV too low (21%), and its energies to free an H atom 0.48 eV too high (18%). Some of the measured barriers count from H₂ dissolved in the oxide, which could move that first error by 0.1 eV (6%) either way. Those are all in Si, SiGe, SiC or SiO₂, and no other material's, passivant's or step's energy was checked. In 162 cases drawn at random, a wider search from another seed found a top over 0.1 eV lower in r²SCAN for 11, by up to 1.05 eV (65% of its barrier). In 124 cases, VASP's r²SCAN barrier on the same structures differed by 0.01 eV on average (0.9%). A site alone was relaxed once from the clean stack's structure, with no search for lower forms. ", "notes": ["In HSE06 and r²SCAN the step between the relaxed ends differs from its name, as Ge87–Si93 also breaks.", "In HSE06 and r²SCAN the H that is given off ends bonded to Si93, and not as a free atom."], "conventions": "The reaction energy is the end's less the start's. Each is this route's own local minimum, with the reactants or the products side by side, and their lowest form can lie well under it. Atoms keep their numbers in the clean stack, but for added ones and the site's own H, which follow those, and z runs across the layers. Each near atom is given in one periodic image, so a bond may cross the cell's edge. An IAO charge is an atom's charge in our DFT code's intrinsic atomic orbitals.", "bonds_in_HSE06": {"broken": ["Ge87–Si93", "Hf140–H291", "H290–H291"], "formed": ["Si93–H290", "Si93–H291"]}, "barrier_eV": {"HSE06": 1.44, "HISS": 1.54, "LC-ωPBE": 1.5, "r²SCAN": 1.45, "r²SCAN+rVV10": 1.45, "RPBE": 1.41}, "reverse_barrier_eV": {"HSE06": 1.22, "HISS": 1.31, "LC-ωPBE": 1.32, "r²SCAN": 1.25, "r²SCAN+rVV10": 1.24, "RPBE": 1.23}, "reaction_energy_eV": {"HSE06": 0.21, "HISS": 0.22, "LC-ωPBE": 0.19, "r²SCAN": 0.2, "r²SCAN+rVV10": 0.21, "RPBE": 0.18}, "eV over the neutral dangling bond alone and H₂ in the gas": {"start": {"HSE06": -0.2, "HISS": -0.25, "LC-ωPBE": -0.19, "r²SCAN": -0.26, "r²SCAN+rVV10": -0.35, "RPBE": 0.0}, "top": {"HSE06": 1.23, "HISS": 1.29, "LC-ωPBE": 1.31, "r²SCAN": 1.19, "r²SCAN+rVV10": 1.1, "RPBE": 1.41}, "end": {"HSE06": 0.01, "HISS": -0.02, "LC-ωPBE": -0.01, "r²SCAN": -0.06, "r²SCAN+rVV10": -0.14, "RPBE": 0.18}}, "eV over the neutral passivated site alone and a free H atom": {"start": {"HSE06": -1.28, "HISS": -1.25, "LC-ωPBE": -1.13, "r²SCAN": -1.46, "r²SCAN+rVV10": -1.53, "RPBE": -1.27}, "top": {"HSE06": 0.16, "HISS": 0.29, "LC-ωPBE": 0.38, "r²SCAN": -0.02, "r²SCAN+rVV10": -0.08, "RPBE": 0.14}, "end": {"HSE06": -1.06, "HISS": -1.03, "LC-ωPBE": -0.94, "r²SCAN": -1.26, "r²SCAN+rVV10": -1.32, "RPBE": -1.09}}, "reaction_energy_between_the_separated_parts_eV": {"HSE06": 1.07, "HISS": 1.01, "LC-ωPBE": 0.93, "r²SCAN": 1.2, "r²SCAN+rVV10": 1.18, "RPBE": 1.27}, "agreement_of_the_functionals": {"spread_of_the_barrier": "0.13 eV, or 9% of HSE06's barrier", "all_give_the_reaction_energy_one_sign": true}, "paths": {"HSE06": {"distance_along_it_angstrom": [0.0, 1.39, 3.02, 5.23, 6.54, 7.97, 9.42], "uncorrected_energy_eV": [0.0, 0.06, 0.24, 0.3, 0.43, 1.44, 0.21], "lengths_angstrom": {"Ge87–Si93": [2.4, 2.4, 2.4, 2.39, 2.39, 2.48, 3.27], "Si93–H290": [4.97, 4.05, 3.36, 3.2, 2.5, 1.56, 1.48], "Si93–H291": [4.42, 4.47, 3.42, 3.12, 2.93, 1.87, 1.49], "Hf140–H291": [2.36, 2.63, 3.48, 4.38, 5.07, 5.83, 5.66], "H290–H291": [0.76, 0.76, 0.75, 0.74, 0.75, 1.13, 2.35]}}, "r²SCAN": {"distance_along_it_angstrom": [0.0, 1.23, 3.65, 5.46, 6.57, 8.13, 9.56], "uncorrected_energy_eV": [0.0, 0.03, 0.3, 0.33, 0.43, 1.44, 0.2], "lengths_angstrom": {"Ge87–Si93": [2.4, 2.4, 2.4, 2.39, 2.38, 2.5, 3.26], "Si93–H290": [4.99, 4.23, 3.19, 2.97, 2.63, 1.56, 1.48], "Si93–H291": [4.43, 4.74, 3.35, 3.32, 2.96, 1.88, 1.5], "Hf140–H291": [2.35, 2.45, 3.6, 4.27, 5.04, 5.83, 5.7], "H290–H291": [0.76, 0.76, 0.74, 0.74, 0.75, 1.13, 2.34]}}}, "hydrogen's_vibrations_in_r²SCAN": {"moving_atoms_with_all_others_held": ["H290", "H291"], "harmonic_modes_per_cm": {"start": [166, 235, 339, 530, 897, 4210], "top": ["1211i", 332, 421, 653, 763, 1880], "end": [366, 532, 675, 910, 2129, 2168], "H₂ in the gas": [4437]}, "zero_point_energy_to_add_eV": {"barrier": {"H": -0.144, "D": -0.102}, "top_over_H₂_in_the_gas": {"H": -0.02, "D": -0.02}, "reverse_barrier": {"H": -0.169, "D": -0.12}, "reaction_energy": {"H": 0.025, "D": 0.018}}}, "rates": {"about": "Estimates as (kT/h) exp(−barrier/kT), with any zero-point term above, and with no entropy or tunnelling. They are for atoms that already lie as at that end, so the supply of a reactant isn't in them. A barrier under 0.15 eV has none, nor has a path with no top between its ends, or an end that is held or that lies over a dip. The isotope ratio is from the harmonic partition functions of the modes above. An error of 0.1 eV is a factor of 18 at 125 °C, and of 6 at 400 °C.", "forward at 125 °C": {"log10_per_second": {"HSE06": -3.5, "HISS": -4.8, "LC-ωPBE": -4.2, "r²SCAN": -3.6, "r²SCAN+rVV10": -3.6, "RPBE": -3.1}, "spread_in_decades": 1.7, "rate_over_that_with_D_for_every_moving_H": 4.8}, "forward at 400 °C": {"log10_per_second": {"HSE06": 3.4, "HISS": 2.7, "LC-ωPBE": 3.0, "r²SCAN": 3.4, "r²SCAN+rVV10": 3.4, "RPBE": 3.7}, "spread_in_decades": 1.0, "rate_over_that_with_D_for_every_moving_H": 2.8}, "reverse at 125 °C": {"log10_per_second": {"HSE06": -0.4, "HISS": -1.5, "LC-ωPBE": -1.7, "r²SCAN": -0.8, "r²SCAN+rVV10": -0.6, "RPBE": -0.5}, "spread_in_decades": 1.3, "rate_over_that_with_D_for_every_moving_H": 3.9}, "reverse at 400 °C": {"log10_per_second": {"HSE06": 5.3, "HISS": 4.6, "LC-ωPBE": 4.5, "r²SCAN": 5.1, "r²SCAN+rVV10": 5.1, "RPBE": 5.2}, "spread_in_decades": 0.8, "rate_over_that_with_D_for_every_moving_H": 2.2}}, "electrons_in_HSE06": {"gap of Si₀.₅Ge₀.₅, eV": 0.74, "start": {"iao_charges": {"H290": 0.04, "H291": 0.05, "Si93": -0.03}, "hirshfeld_spins": {"Si93": 0.58}, "localised orbitals over the valence edge of Si₀.₅Ge₀.₅": [{"eV": -0.84, "spin": "up", "filling": 1.0, "largest_shares": {"Si93": 0.23, "Ge79": 0.04, "Ge87": 0.04}}, {"eV": 0.65, "spin": "down", "filling": 0.0, "largest_shares": {"Si93": 0.41}}]}, "top": {"iao_charges": {"H290": 0.03, "H291": -0.03, "Si93": 0.07}, "hirshfeld_spins": {"H291": 0.29, "Si93": 0.19, "Ge87": 0.15, "H290": 0.09}, "localised orbitals over the valence edge of Si₀.₅Ge₀.₅": [{"eV": -0.47, "spin": "up", "filling": 1.0, "largest_shares": {"H291": 0.14, "Ge87": 0.1, "H290": 0.07, "Si93": 0.05}}, {"eV": 1.11, "spin": "down", "filling": 0.0, "largest_shares": {"H291": 0.14, "Ge87": 0.12, "Si93": 0.07, "H290": 0.06}}]}, "end": {"iao_charges": {"H290": -0.06, "H291": -0.09, "Si93": 0.17}, "hirshfeld_spins": {"Ge87": 0.45}, "localised orbitals over the valence edge of Si₀.₅Ge₀.₅": [{"eV": 0.81, "spin": "down", "filling": 0.0, "largest_shares": {"Ge87": 0.33, "Si78": 0.05, "Si96": 0.05}}]}}, "ends_in_HSE06": {"start": [{"atom": "H290", "bonds_angstrom": {"H291": 0.758}}, {"atom": "H291", "bonds_angstrom": {"H290": 0.758, "Hf140": 2.358}, "bond_angles_degrees": [83.2]}, {"atom": "Si93", "bonds_angstrom": {"Si82": 2.35, "Ge87": 2.402, "Si92": 2.414}, "bond_angles_degrees": [106.1, 110.1, 112.6]}], "end": [{"atom": "H290", "bonds_angstrom": {"Si93": 1.483}}, {"atom": "H291", "bonds_angstrom": {"Si93": 1.494}}, {"atom": "Si93", "bonds_angstrom": {"H290": 1.483, "H291": 1.494, "Si92": 2.385, "Si82": 2.387}, "bond_angles_degrees": [98.2, 100.1, 104.1, 108.4, 118.4, 122.5]}]}, "near_atoms_in_HSE06_angstrom": {"start": {"H291": [1.24, -2.71, 2.65], "H290": [1.15, -3.42, 2.88], "Si93": [1.16, -0.79, -1.33], "O98": [-2.32, 1.09, -0.87], "Si92": [-0.63, -2.41, -1.26], "Si82": [0.36, 1.0, -2.63], "Si90": [-1.25, 2.2, -1.41], "O120": [-1.2, 1.57, 2.1], "O103": [-1.38, -2.5, 0.22], "O101": [-0.8, 2.99, -0.06], "O214": [-1.89, -0.95, 2.27], "Si275": [-2.58, -1.82, 1.1], "Si89": [-3.34, -0.12, -1.26], "Si254": [-1.79, 0.45, 3.09], "Si119": [-1.28, 3.05, 1.49], "O100": [-3.55, -0.92, 0.15], "Ge83": [-2.28, -1.59, -2.74], "Si74": [-0.97, -0.22, -4.13], "Ge87": [3.17, -1.68, -2.3], "O289": [3.61, 1.21, 2.53], "O201": [2.81, -1.08, 3.54], "O105": [4.29, 1.9, 0.05], "Si160": [1.44, 4.32, 1.69], "Ge84": [0.32, -4.33, -2.39], "Ge79": [1.77, -3.02, -3.85], "O106": [1.25, 5.12, 0.31], "Si96": [4.38, -3.37, -1.01], "Hf140": [2.12, -2.4, 4.82], "O173": [0.3, -2.96, 5.52], "O169": [2.06, 5.24, 2.87], "Si282": [2.51, 4.86, 4.39], "Si135": [-0.85, -4.01, 5.96], "O139": [2.49, -4.55, 5.07], "O143": [-0.6, -5.43, 5.24]}, "top, those over 0.1 Å from the start": {"H291": [0.0, 0.0, 0.0], "H290": [1.1, -0.22, 0.18]}, "end, those over 0.1 Å from the start": {"H291": [-0.12, 0.08, 0.28], "H290": [2.01, -0.8, -0.16], "Si93": [0.69, -0.58, -0.79], "Si92": [-0.72, -2.46, -1.18], "O103": [-1.54, -2.66, 0.25], "Ge87": [3.31, -1.67, -2.41]}}, "other_routes_in_r²SCAN": ["Its start relaxed to quite another structure.", "Its start relaxed to quite another structure.", "Its top lies 0.04 eV under the given one's, and in it Si82–Si93 also breaks.", "Its start relaxed to quite another structure."], "run_times": ["r²SCAN relaxation in our DFT code (289 atoms): 192 s on 16 vCPUs (AMD EPYC).", "r²SCAN single point with a search for lower states in our DFT code (289 atoms): 392 s on 32 vCPUs (Intel Xeon).", "sketches of the reaction's routes from a model of springs: 3 s on 2 vCPUs (AMD EPYC).", "searches for saddles and their ends with a learned potential, and not DFT (290 atoms): 98 s on one shared H100.", "r²SCAN single point in our DFT code, 5 runs (290 atoms): 101 to 217 s each on 32 vCPUs (AMD EPYC, Intel Xeon).", "r²SCAN relaxation of a reaction's end in our DFT code, 11 runs (290 atoms): 284 to 2,029 s each on 32 vCPUs (AMD EPYC, Intel Xeon).", "search of the reaction's routes with the learned potential PET-MAD (290 atoms): 631 s on 16 vCPUs (AMD EPYC).", "r²SCAN elastic band in our DFT code, 2 runs (290 atoms): 4,706 to 11,035 s each on 60 vCPUs (AMD EPYC, Intel Xeon).", "r²SCAN single point with a search for lower states in our DFT code, 4 runs (288 to 290 atoms): 22 to 35 s each on one H100.", "r²SCAN relaxation of a reaction's end in our DFT code (288 atoms): 16 s on one H100.", "HSE06 relaxation in our DFT code (289 atoms): 46 s on one H200.", "HSE06 single point with a search for lower states in our DFT code (289 atoms): 80 s on one H200.", "HSE06 relaxation of a reaction's end in our DFT code, 3 runs (288 to 290 atoms): 37 to 55 s each on one H100.", "HSE06 elastic band in our DFT code (290 atoms): 536 s on one H100.", "HSE06 single point with a search for lower states in our DFT code, 4 runs (288 to 290 atoms): 69 to 115 s each on one H100.", "HISS single point with a search for lower states in our DFT code, 4 runs (288 to 290 atoms): 87 to 122 s each on one H100.", "HISS single point with a search for lower states in our DFT code (289 atoms): 98 s on one H200.", "RPBE single point with a search for lower states in our DFT code, 4 runs (288 to 290 atoms): 20 to 29 s each on one H100.", "RPBE single point with a search for lower states in our DFT code (289 atoms): 175 s on 32 vCPUs (Intel Xeon).", "r²SCAN+rVV10 single point with a search for lower states in our DFT code, 4 runs (288 to 290 atoms): 22 to 36 s each on one H100.", "r²SCAN+rVV10 single point with a search for lower states in our DFT code (289 atoms): 162 s on 32 vCPUs (AMD EPYC).", "LC-ωPBE single point with a search for lower states in our DFT code, 5 runs (288 to 290 atoms): 165 to 257 s each on one H100.", "r²SCAN displacements of hydrogen in our DFT code, 3 runs (290 atoms): 1,746 to 2,593 s each on 32 vCPUs (Intel Xeon)."]}